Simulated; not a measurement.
{"formula": "Cu(O2)F3", "space_group": "P2/m", "property": "band gap", "method": {"name": "HSE06, without phonons or spin–orbit coupling", "program": "dft", "known_error": "In our tests on nine magnetic oxides of copper, HSE06's gap was always wider than the measured one, by 1.4 eV on average."}, "notes": ["Whether the gap is direct is judged in the zone of the magnetic cell, which is twice as large as the crystal's primitive cell and folds its bands.", "HSE06 can hold up moments and open a false gap in a compound of more than divalent copper that is really a metal.", "The remaining notes are on the crystal's structure and ground state.", "r²SCAN+rVV10 can choose the wrong magnetic order, or give one to a crystal that really has none."], "structure": {"cell": {"a": 3.765, "b": 2.898, "c": 6.65, "beta": 96.1}, "sites": [["Cu", "1a", 0, 0, 0], ["O", "2m", 0.3454, 0, 0.5116], ["F", "1d", 0.5, 0, 0], ["F", "2n", 0.0374, 0.5, 0.1875]], "relaxed_in": "r²SCAN+rVV10", "starting_structure": "a calculated one from the Alexandria database"}, "values": {"band_gap_eV": 0.87, "gap_type": "indirect, but nearly direct", "least_direct_gap_eV": 0.88}, "ground_state": {"method": "r²SCAN+rVV10", "program": "dft", "energy_above_hull_meV_per_atom": 26, "band_gap_eV": 0.29, "magnetic_order": "antiferromagnetic"}, "notes_on_the_results": {"notes": ["The remaining notes are on the crystal's structure and ground state.", "The crystal's relaxation began in space group P-1 with 6 atoms in the primitive cell, and ended within 0.03 Å of the higher symmetry of space group P2/m."]}, "run_times": {"this_property": ["HSE06 single point with band energies, 2 runs (12 atoms, 63 k-points, spin-polarised): 34 s (bands at 12 k-points) and 41 s (bands at 8 k-points) on 16 vCPUs (AMD EPYC).", "PBEsol+U single point, 6 runs (12 atoms, 18 k-points, spin-polarised): 6 to 10 s each on 4 vCPUs (AMD EPYC), summing to 48 s.", "PBEsol+U search for the lowest filling of the orbitals (12 atoms, 18 k-points, spin-polarised, light settings): 60 s on 4 vCPUs (AMD EPYC).", "HSE06 single point with band energies (12 atoms, 63 k-points, bands at 12 k-points, spin-polarised): 4.5 min on 16 vCPUs (AMD EPYC).", "Together these used 99 vCPU-minutes."]}}